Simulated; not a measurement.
{"formula": "FrAgAu2S2", "space_group": "C2/m", "property": "spin–orbit splittings at the band edges", "method": {"name": "r²SCAN with spin–orbit coupling", "program": "dft", "known_error": "In our tests on 11 semiconductors with no atom heavier than tellurium, r²SCAN's split-off energies were typically 5% under the measured ones (in Carrier and Wei, arXiv:cond-mat/0403409), while its gaps are usually too narrow, and its spin splittings have had only one test against measurement (Sakano et al., arXiv:1205.3005)."}, "notes": ["The bands, and so the gap, were made self-consistent with spin–orbit coupling, with no atom moved.", "The crystal has an inversion, which with time reversal keeps every level twofold, so no band's spins are split.", "Coordinates of k are in the reciprocal axes of the conventional cell.", "The remaining notes are on the crystal's structure and ground state.", "Nearly all the compounds of Fr from which the hull is built are copies of like elements' compounds, so a missing competing phase is likelier than usual.", "r²SCAN+rVV10 puts Cu's and Ag's filled d levels too high, so such a compound's gap is typically 0.6 to 1.1 eV too narrow, and can close.", "With spin–orbit coupling a gap in r²SCAN+rVV10 is usually too narrow, so it needn't be nearer the real one than the gap without."], "structure": {"cell": {"a": 10.248, "b": 6.426, "c": 5.236, "beta": 94.09}, "sites": [["Fr", "2a", 0, 0, 0], ["Ag", "2d", 0, 0.5, 0.5], ["Au", "4f", 0.25, 0.25, 0.5], ["S", "4i", 0.3297, 0, 0.7921]], "relaxed_in": "r²SCAN+rVV10", "starting_structure": "a guess, made by putting other elements into another crystal's structure, with its cell estimated from like compounds, by learned potentials and a fit to DFT's volumes"}, "values": {"r²SCAN_gap_without_the_coupling_eV": 1.85, "r²SCAN_gap_with_the_coupling_eV": 1.74, "valence_top_at": "zone-boundary point k = (0, 0, 0.5)", "conduction_bottom_at": "zone-boundary point k = (1, 0, 0)", "valence_spin_splitting_meV": 0, "valence_spin_splitting_coefficient_α_eV_Å": 0, "conduction_spin_splitting_meV": 0, "conduction_spin_splitting_coefficient_α_eV_Å": 0}, "ground_state": {"method": "r²SCAN+rVV10", "program": "dft", "energy_above_hull_meV_per_atom": 0, "magnetic_order": "none"}, "notes_on_the_results": {"notes": ["Without the coupling, neither edge is a threefold level that lies clear of the other bands, so no split-off energy is given."]}, "run_times": {"this_property": ["r²SCAN single point, 2 runs (6 atoms): 13 s (50 k-points) and 33 s (216 k-points) on 4 vCPUs (Intel Xeon).", "r²SCAN single point with band energies, 2 runs (6 atoms, 50 k-points): 15 s (bands at 102 k-points) and 17 s (bands at 20 k-points) on 4 vCPUs (Intel Xeon).", "r²SCAN+SOC single point with band energies (6 atoms, 50 k-points, with a search for the band edges over many further k-points): 38 s on 16 vCPUs (AMD EPYC).", "Together these used 15 vCPU-minutes."]}}